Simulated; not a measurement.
{"formula": "Gd3AlO", "space_group": "Pm-3m", "property": "magnetic moments under pressure", "method": {"name": "r²SCAN, from cells of slightly less and more volume with the shape and atoms relaxed, at 0 K", "program": "dft", "known_error": "In our tests of r²SCAN on three strongly magnetic metals, the net moment's fall with pressure was within 12% of the measured one in two of them, but three times too small in YFe₂, and in 29 crystals whose d ln m/d ln V was 1 or more, another meta-GGA found no magnetic order in half, and typically differed by a factor of two in the rest."}, "notes": ["The remaining notes are on the crystal's structure and ground state.", "r²SCAN can choose the wrong magnetic order in a metal."], "caution": "The crystal's structure or ground state is in some doubt; see the notes after the results.", "structure": {"cell": {"a": 4.781}, "sites": [["Gd", "3c", 0, 0.5, 0.5], ["Al", "1a", 0, 0, 0], ["O", "1b", 0.5, 0.5, 0.5]], "relaxed_in": "r²SCAN", "starting_structure": "a calculated one, made by putting other elements into a structure from the Materials Project or the Crystallography Open Database and relaxing it with the learned potential PET-OMat"}, "values": {"log_moment_slope_with_log_volume": 0.08, "hydrostatic_bulk_modulus_GPa": 84.3}, "ground_state": {"method": "r²SCAN", "program": "dft", "energy_above_hull_meV_per_atom": 20, "magnetic_order": "antiferromagnetic"}, "notes_on_the_results": {"notes": ["With 2% less and more volume (steps of 0.02 in ln V), and the shape and atoms relaxed, in the same magnetic order, the pressure changes by +1.76 and −1.61 GPa, which is a bulk modulus of 84.3 GPa.", "The integral of the spin density's size, which is 4.50 μB per atom, changes by −0.15% when squeezed and by +0.16% when stretched, so d ln m/d ln V is 0.08.", "The remaining notes are on the crystal's structure and ground state.", "In its magnetic order, a distortion strains the crystal by up to 0.9%, which is averaged out in the structure that is given."]}, "run_times": {"this_property": ["r²SCAN relaxation in a fixed cell, 5 runs (10 atoms, 432 k-points, spin-polarised, 1 step): 11 to 16 s each on 16 vCPUs (AMD EPYC), summing to 66 s."]}}